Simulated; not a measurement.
{"formula": "NaTbSe2", "space_group": "R-3m", "property": "Seebeck coefficient against doping and temperature", "of": {"carriers": "holes"}, "method": {"name": "Boltzmann equation at a constant relaxation time, on HSE06's bands without spin–orbit coupling, as our own script fitted them to its levels and r²SCAN's", "program": "Our DFT code and BoltzTraP2 26.3.1", "known_error": "In our only tests with gaps over 1 eV in r²SCAN, on three oxides and TiCoSb, whose gaps reach 2.2 eV, it fell short of all 14 measured coefficients, typically by a third. Those tests were with spin–orbit coupling."}, "notes": ["BoltzTraP2 interpolated the bands from 336 k-points that symmetry leaves distinct, and misses further points near the edges by about 2 meV.", "Each mass is that of one parabolic band with as many holes and the same conductivity or Seebeck coefficient.", "The values without an axis are for grains of all orientations side by side.", "While one sign of carrier conducts, the coefficient depends on how the relaxation time changes with energy, and not on its length. The second set of values has scattering in proportion to the density of states, which in doped crystals missed measurements by more, nearly always falling short, and sometimes had the wrong sign.", "Doping only moves the Fermi level in the static crystal's bands, which is crude at 10²¹ per cm³. Phonon drag and polarons are left out, and whether the crystal can be so doped or so heated isn't calculated.", "The remaining notes are on the crystal's structure and ground state.", "Tb is calculated as trivalent, with its 4f electrons held in the core, so their moment and levels are left out. Its PAW file is pslibrary's, regenerated with an added f projector that was set by agreement with VASP.", "The gap in r²SCAN+rVV10 is usually too narrow, but the 4f levels that are left out, above all Pr's and Tb's, can really lie inside a wide gap, and make the real one narrower still."], "caution": "Some of these results are doubtful; see the notes after them.", "structure": {"cell": {"a": 4.122, "c": 20.594}, "sites": [["Na", "3a", 0, 0, 0], ["Tb", "3b", 0, 0, 0.5], ["Se", "6c", 0, 0, 0.2446]], "relaxed_in": "r²SCAN+rVV10", "starting_structure": "a calculated one from the Materials Project"}, "values": {"net_doping_per_cm3": [1e+18, 1e+19, 1e+20, 1e+21], "seebeck_coefficient_microvolt_per_K": {"300 K": [538, 343, 170, 73], "600 K": [667, 470, 280, 121], "900 K": [730, 532, 337, 156]}, "seebeck_coefficient_with_scattering_by_density_of_states_microvolt_per_K": {"300 K": [460, 266, 91, 54], "600 K": [576, 379, 194, 85], "900 K": [651, 454, 263, 112]}, "seebeck_coefficient_by_axis_microvolt_per_K": {"a": {"300 K": [532, 336, 162, 73], "600 K": [659, 462, 273, 121], "900 K": [726, 528, 333, 157]}, "c": {"300 K": [588, 394, 231, 74], "600 K": [709, 512, 316, 123], "900 K": [748, 550, 351, 154]}}, "conductivity_over_relaxation_time_1e18_per_ohm_m_s": {"300 K": [0.038, 0.38, 3.4, 27], "600 K": [0.031, 0.31, 3.0, 26], "900 K": [0.028, 0.28, 2.7, 25]}, "conductivity_over_relaxation_time_by_axis_1e18_per_ohm_m_s": {"a": {"300 K": [0.051, 0.51, 4.5, 31], "600 K": [0.039, 0.38, 3.7, 31], "900 K": [0.034, 0.34, 3.3, 30]}, "c": {"300 K": [0.012, 0.12, 1.3, 18], "600 K": [0.015, 0.15, 1.6, 17], "900 K": [0.016, 0.16, 1.6, 16]}}, "fermi_level_below_the_valence_band_top_eV": {"300 K": [-0.09, -0.03, 0.04, 0.17], "600 K": [-0.26, -0.14, -0.01, 0.16], "900 K": [-0.45, -0.27, -0.09, 0.14]}, "conductivity_mass_in_electron_masses": {"300 K": [0.74, 0.75, 0.82, 1.0], "600 K": [0.92, 0.92, 0.95, 1.1], "900 K": [1.0, 1.0, 1.0, 1.1]}, "seebeck_mass_in_electron_masses": {"300 K": [1.4, 1.4, 1.6, 2.5], "600 K": [1.9, 1.9, 2.0, 2.3], "900 K": [2.1, 2.1, 2.1, 2.2]}, "highest_power_factor_over_relaxation_time_1e10_W_per_m_K2_s": {"300 K": 15, "600 K": 40, "900 K": 62}, "doping_at_that_power_factor_per_cm3": {"300 K": 7e+20, "600 K": 8e+20, "900 K": 1e+21}, "seebeck_coefficient_at_that_power_factor_microvolt_per_K": {"300 K": 91, "600 K": 136, "900 K": 156}, "with_a_coefficient_of_at_least_100_microvolt_per_K": {"highest_power_factor_over_relaxation_time_1e10_W_per_m_K2_s": {"300 K": 15}, "doping_at_that_power_factor_per_cm3": {"300 K": 5e+20}, "seebeck_coefficient_at_that_power_factor_microvolt_per_K": {"300 K": 100}}, "gap_of_these_bands_eV": 2.59}, "ground_state": {"method": "r²SCAN+rVV10", "program": "our DFT code", "energy_above_hull_meV_per_atom": 0, "magnetic_order_without_4f_moments": "none"}, "notes_on_the_results": {"notes": ["The bands are r²SCAN's, corrected by a fit to HSE06's own levels at 56 k-points. Near the edges the fit misses a point that is left out of it by about 1 meV, on average.", "The bands have a gap of 2.59 eV, against a gap of 2.18 eV in r²SCAN. The 4f electrons of Tb are held in the core. That leaves out their moments, which would scatter the carriers, and their levels, which may lie in the gap and trap them.", "Within 0.3 eV of their top, the valence bands have maxima at Γ (one valley, shared by 2 bands) and at Γ (one valley, 0.14 eV lower).", "These bands leave out spin–orbit coupling, which our DFT code can't give with the PAW files that we made to hold 4f in the core. It would change the coefficient wherever it splits or moves a band's edge, and may well split the holes', which several bands share. In VASP's r²SCAN, the bands have a gap of 2.04 eV with it, and a gap of 2.20 eV without.", "The highest power factor is sought among the dopings of 10¹⁷ to 10²¹ per cm³ that give the coefficient the carriers' own sign, and leave the Fermi level within 0.5 eV of the gap. At 900 K it is still rising at one of those limits. At 300 K its coefficient is under 100 μV/K in size, so the carriers' own conduction of heat would leave a poor thermoelectric."]}, "run_times": {"this_property": ["Our DFT code, r²SCAN single point, 2 runs (4 atoms): 6 s (108 k-points) and 7 s (392 k-points) on 4 vCPUs (AMD EPYC).", "Our DFT code, r²SCAN single point with band energies, 6 runs (4 atoms, 108 k-points): from 5 s (bands at 8 k-points) to 13 s (bands at 165 k-points) on 4 vCPUs (AMD EPYC), summing to 51 s.", "Gaussian-process model of a hybrid's correction to the bands, 3 runs: 1 s each on 4 vCPUs (Intel Xeon), summing to 3 s.", "Our DFT code, HSE06 single point with band energies, 2 runs (4 atoms, 49 k-points, light settings): 46 s (bands at 20 k-points) and 91 s (bands at 28 k-points) on 16 vCPUs (AMD EPYC).", "BoltzTraP2, band interpolation and Boltzmann transport (4 atoms, 4 bands, 336 irreducible k-points): 5 s on 4 vCPUs (Intel Xeon).", "BoltzTraP2, band interpolation and search for valleys (4 atoms, 4 bands, 336 irreducible k-points): 4 s on 4 vCPUs (Intel Xeon).", "Together these used 42 vCPU-minutes."]}}